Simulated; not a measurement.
{"formula": "Cu2AuZn2", "space_group": "C2/m", "property": "plasma frequency and Fermi velocity", "method": {"name": "r²SCAN", "program": "The DFT code and BoltzTraP2 26.3.1", "known_error": "In our tests on 28 metals, its plasma frequencies missed the measured ones by 13% in the median and were mostly too high, most of all in the magnets Fe and FeSn, at 1.7 and 2.6 times the measured."}, "notes": ["BoltzTraP2 interpolated the bands from 814 irreducible k-points. The sums over the Fermi surface are at 300 K, without spin–orbit coupling. The plasma frequency is Drude's, unscreened. All electrons are taken to have one mean free path λ, which isn't calculated. Correlations that make electrons heavier are left out."], "values": {"plasma_frequency_eV": 8.4, "rms_fermi_velocity_1e5_m_per_s": 12.5, "resistivity_times_mean_free_path_1e-16_ohm_m2": 8.97, "lowest_plasma_frequency_eV": 7.23, "highest_plasma_frequency_eV": 9.48, "resistivity_times_mean_free_path_along_best_axis_1e-16_ohm_m2": 7.41, "resistivity_times_mean_free_path_along_worst_axis_1e-16_ohm_m2": 11.3}, "structure": {"cell": {"a": 8.276, "b": 3.704, "c": 5.962, "beta": 132.07}, "sites": [["Cu", "4i", 0.1954, 0, 0.5954], ["Au", "2a", 0, 0, 0], ["Zn", "4i", 0.4109, 0, 0.2199]], "relaxed_in": "r²SCAN", "starting_structure": "a calculated one from the Alexandria database"}, "ground_state": {"method": "r²SCAN", "program": "dft", "energy_above_hull_meV_per_atom": 8, "magnetic_order": "none"}, "notes_on_the_results": {"notes": ["The plasma frequency is 9.48 eV at 13° from a, 8.33 along b and 7.23 at 13° from the normal to the ab plane, with a root mean square of 8.40. On their own k-mesh, these sums have 0.23 states per eV and atom at the Fermi level.", "The resistivity times λ is 7.41 × 10⁻¹⁶ Ω m² at 14° from a, 9.02 along b and 11.3 at 14° from the normal to the ab plane, with a harmonic mean of 8.97."]}, "run_times": {"this_property": ["r²SCAN single point with band energies, 2 runs (5 atoms, 672 k-points): 20 s (bands at 320 k-points) and 27 s (bands at 296 k-points) on 4 vCPUs (AMD EPYC).", "r²SCAN single point with band energies (5 atoms, 672 k-points, bands at 814 k-points): 10 s on 16 vCPUs (AMD EPYC).", "BoltzTraP2, band interpolation and Boltzmann transport, 2 runs (5 atoms, 4 bands): 8 s (814 irreducible k-points) and 9 s (296 irreducible k-points) on 4 vCPUs (Intel Xeon).", "Together these used 6.9 vCPU-minutes."]}}